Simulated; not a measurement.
{"formula": "Li2CdSnS4", "space_group": "Pmn2_1", "property": "large polarons", "method": {"name": "r²SCAN, by Fröhlich's model and Feynman's solution of it, from the band masses, the Born charges and the vibrations at Γ", "program": "dft", "known_error": "In our tests on six simple semiconductors and halides, the electrons' coupling lay within 20% of the value that follows from measurements in five (listed by Devreese, arXiv:cond-mat/0004497) and was half of it in CuCl (whose measured phonon we took from memory), and holes, edges of d or f bands and compounds of Pb, Bi or Po weren't tested."}, "notes": ["Spin–orbit coupling is left out. Where an edge is made of the levels of Sn, other than s levels, it can change that carrier's mass severalfold, and the other values change with the mass.", "Masses are in electron masses, at the polar phonons' energy from each band edge, and α is the Fröhlich coupling. The model leaves out short-range forces, which can trap a carrier whatever its α.", "The remaining notes are on the crystal's structure and ground state.", "The gap in r²SCAN is typically 20 to 30% too narrow, by our tests."], "values": {"electron_frohlich_coupling": 0.892, "electron_polaron_binding_meV": 35, "electron_polaron_mass_m_e": 0.35, "hole_frohlich_coupling": 1.97, "hole_polaron_binding_meV": 79, "hole_polaron_mass_m_e": 2.4, "mean_longitudinal_polar_phonon_meV": 38}, "structure": {"cell": {"a": 8, "b": 6.988, "c": 6.536}, "sites": [["Li", "4b", 0.2482, 0.1684, 0], ["Cd", "2a", 0, 0.3419, 0.5], ["Sn", "2a", 0, 0.6698, 0.9977], ["S", "2a", 0, 0.3424, 0.1089], ["S", "2a", 0, 0.6847, 0.63], ["S", "4b", 0.2408, 0.8375, 0.1257]], "relaxed_in": "r²SCAN", "starting_structure": "a measured one from the Crystallography Open Database"}, "ground_state": {"method": "r²SCAN", "program": "dft", "energy_above_hull_meV_per_atom": 0, "magnetic_order": "none"}, "notes_on_the_results": {"notes": ["ε∞ is 4.58 and ε₀ is 7.51, and 1/ε∞ − 1/ε₀, as a mean over directions, is 0.0850. The longitudinal polar modes that screen most lie between 12 and 52 meV. One mean stands for them only roughly.", "Electrons, at Γ: the conductivity mass is 0.30, and α uses ⟨√m⟩² = 0.29. Summed over the polar modes, α is 0.89, and with a mean phonon of 39 meV the length √(ħ/2mω) is 18.3 Å. The polaron is bound by 34.8 meV, and its mass is 0.35.", "Holes, at Γ: the conductivity mass is 1.5, and α uses ⟨√m⟩² = 1.5, over 2 bands. Summed over the polar modes, α is 1.97, and with a mean phonon of 39 meV the length √(ħ/2mω) is 8.2 Å. The polaron is bound by 78.8 meV, and its mass is 2.4. With the band's anisotropy, the coupling adds to the polaron's mass, to first order, as α = 2.42 would in a round band. The bands' mixing, which is left out, would make the polaron heavier. By direction and band, the masses run from about 0.44 to 2.9 or more, so one mass stands for them only roughly.", "Each band within 0.12 eV of an edge is calculated out to 0.4 Å⁻¹ from it, and interpolated smoothly between the calculated directions. The conductivity mass is from the carriers' mean squared speed in those bands, by Boltzmann's weights. Their kT is set to two fifths of the phonons' energy, so that a parabolic band's current would be carried at that energy.", "For the coupling and the range of masses, a band is taken as a parabola in each direction, which understates α and the polaron's mass where it flattens further out. Where it doesn't reach the phonons' energy, the parabola is fitted where it comes nearest to that, and is rough. In the coupling, a split-off band counts by its Boltzmann factor at 300 K, or is left out if it's over 0.04 eV away and flat in some direction. A polaron's mass is the conductivity mass times the factor that Feynman's whole solution gives for the ellipsoid that best fits its band."]}, "run_times": {"this_property": ["r²SCAN DFPT Γ-point phonons, permittivity and Born charges with their ground state (16 atoms, 48 k-points, further k-points of its own for the field's response): 93 s on 16 vCPUs (Intel Xeon).", "r²SCAN single point with band energies (16 atoms, 36 k-points, bands at 56 k-points): 20 s on 16 vCPUs (Intel Xeon).", "Together these used 30 vCPU-minutes."]}}